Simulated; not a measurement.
{"formula": "Rb6OBr4", "space_group": "R-3c", "property": "effective masses", "method": {"name": "r²SCAN+rVV10 without spin–orbit coupling or phonons, as the bare bands' conductivity masses, averaged over each edge's carriers at 300 K", "program": "The DFT code and BoltzTraP2 26.3.1", "known_error": "We have no test on bands as narrow as its holes', whose masses depend strongly on the functional, and whose real carriers often hop as small polarons, while in our tests the electrons' masses of 12 semiconductors were 8% off HSE06's."}, "notes": ["A carrier's mass is the harmonic mean over directions.", "The distance to the next band is the least at one k-point, among the states within 0.1 eV of the edge.", "A density-of-states mass gives the effective density of states at 300 K, and can lie under the conductivity mass where a band isn't parabolic.", "Values are capped at 50 mₑ. A heavier mass is only rough, and the interpolation's noise can make it far too light.", "The remaining notes are on the crystal's structure and ground state.", "The gap in r²SCAN+rVV10 is typically 20 to 30% too narrow, by our tests."], "structure": {"cell": {"a": 12.864, "c": 16.465}, "sites": [["Rb", "36f", 0.0253, 0.1823, 0.4041], ["O", "6b", 0, 0, 0], ["Br", "6a", 0, 0, 0.25], ["Br", "18e", 0.3711, 0, 0.25]], "relaxed_in": "r²SCAN+rVV10", "starting_structure": "a measured one from the Crystallography Open Database"}, "values": {"electron_mass_mₑ": 0.4, "electron_masses_by_direction_mₑ": {"in the ab plane": 0.39, "along c": 0.4}, "electron_density_of_states_mass_mₑ": 0.39, "effective_density_of_conduction_states_at_300_K_per_cm3": 6.1e+18, "conduction_bottom_at": "Γ", "distance_to_the_next_conduction_band_eV": 1.43, "hole_mass_mₑ": "over 50", "hole_masses_by_direction_mₑ": {"in the ab plane": "over 50", "along c": 33}, "hole_density_of_states_mass_mₑ": 21, "effective_density_of_valence_states_at_300_K_per_cm3": 2.4e+21, "valence_top_at": "Γ", "distance_to_the_next_valence_band_eV": 0.0}, "ground_state": {"method": "r²SCAN+rVV10", "program": "dft", "energy_above_hull_meV_per_atom": 0, "magnetic_order": "none"}, "notes_on_the_results": {"notes": ["Holes, whose edge lies at Γ: 110 mₑ in the ab plane and 32.6 along c, with a harmonic mean of 62. Their density-of-states mass, with all bands and valleys, is 20.7 mₑ. At the edge's own wavevector, the next band lies 0.03 eV lower. Among the states within 0.1 eV of the edge, that vertical distance falls to zero.", "The interpolation failed our checks on a uniform k-mesh of 80 points, so these masses are from one of 200, with any finer points near the band edges."]}, "run_times": {"this_property": ["r²SCAN+rVV10 single point with band energies, 11 runs (22 atoms, 3×3×3 k-mesh): from 11 s (bands at 14 k-points) to 56 s (bands at 320 k-points) on 16 vCPUs (AMD EPYC), summing to 5.5 min.", "BoltzTraP2, band interpolation and Boltzmann transport, 2 runs (22 atoms, 7 bands): 3 s (96 irreducible k-points) and 9 s (259 irreducible k-points) on 4 vCPUs (Intel Xeon).", "Together these used 89 vCPU-minutes."]}}